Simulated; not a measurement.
{"material": "Tl(0001) on TaN(11−20) (ε-TaN structure)", "family": "metal films on conducting carbides and nitrides", "design": {"metal": "Tl(0001)", "substrate": "epsilon-TaN(11-20)"}, "interface": "Tl(0001) on TaN(11−20) (ε-TaN structure)", "metal_structure": "hcp", "model": "A clean film on a clean face, at 0 K. It is strained to a common cell with at least six of its atoms to a layer, and never to a smaller one or a multiple of that, even where the two lattices match, so it usually meets the face at many different sites. The work of adhesion is the work to part them, or twice the metal's surface energy if that is less. The contact angle follows from it by the Young–Dupré equation.", "method": "r²SCAN+rVV10 with PAW at 450 eV, in the DFT code. The learned potential PET-MAD searched for the face's reconstruction and the film's placing, and DFT relaxed the lowest that it found, with the ceramic's lower half held and the film's outer layers rigid. There is no dipole correction. Each material's crystal and surface energy, and an insulator's band edges, were calculated once beforehand, and aren't among this design's timed runs.", "check_against_measurements": {"summary": "The work of adhesion was compared with published wetting, mostly read at second hand (Samsonov 1980, Xiao 1996, Nicholas 1998, Frage 2002, and others). Nearly all is of liquid drops, whose works were divided by 0.78, the median ratio of the liquids' measured tensions to the calculated surface energies. Only six pairs on these crystals were scored, too few for a verdict. Changes between Ag, Cu, Co and Ni on TiN were 0.89 J/m² off, against 1.68 for predicting none. The one change of substrate was 2.7 J/m² off, against a single doubtful angle for Co on ZrN, so the least change is supported only for a change of metal. On TiN and TiC, Ag, Cu, Co and Sn came out 0.5 to 1.2 J/m² too high. Pairs that reacted in the laboratory or were disputed were left out, though some are allowed here, such as Co on TiC. The angle was not scored, and the height is unchecked. Those six are all on the rock salt structure. Two that were found later, Cu on Mo₂C and Ag on Ti₂SnC, were missed by 0.1 and 0.2 J/m². The second was calculated to wet fully, so its value is just twice silver's surface energy. The other structures are unchecked, as are films of Sb, Bi and compounds.", "properties": {"work of adhesion": {"bar": "missed, with an error in a change of 1.30 J/m² where at most 0.45 was allowed, on 4 independent changes where 8 were needed", "least_change_taken_as_resolved": "1.5 J/m²"}}}, "known_limit": "The work to part is the strained film's, while the metal's surface energy is the unstrained one. The contact angle, the cap on the work of adhesion and any interface energy therefore mix the two, and may be biased where the strain changes the film's area by over 5%, as it does in this cell. The size of that bias wasn't calculated.", "work_of_adhesion_J_per_m2": 0.94, "work_to_part_J_per_m2": 1.02, "work_to_part_before_sides_relax_J_per_m2": 1.11, "work_to_part_by_PET_MAD_J_per_m2": 0.66, "given_back_as_sides_relax_J_per_m2": {"film": 0.04, "ceramic": 0.04}, "contact_angle_degrees": 0, "metal_surface_energy_J_per_m2": 0.47, "ceramic_surface_energy_mean_of_both_faces_J_per_m2": 2.79, "first_layer_above_highest_ceramic_atom_angstrom": 2.55, "first_layer_to_nearest_ceramic_atom": {"Tl–Ta": {"least_angstrom": 3.61, "mean_angstrom": 3.67, "film_atoms": 11, "film_atoms_near_the_least": 11, "near_means_within_angstrom": 0.35}, "Tl–N": {"least_angstrom": 2.54, "mean_angstrom": 2.72, "film_atoms": 11, "film_atoms_near_the_least": 9, "near_means_within_angstrom": 0.35}}, "in_the_top_angstrom_of_a_cell_of_the_bare_face": "3 N and 3 Ta", "area_angstrom2": 104.4, "film_principal_strains": [-0.0388, -0.0633], "angle_as_laid_between_film_shortest_in_plane_bond_and_face_shortest_repeat_degrees": 29.4, "k_mesh": [5, 2, 1], "crystals": ["TaN is indexed in P-62m, with a = 5.189 Å, c = 2.904 Å, as DFT relaxed it. It started from the Crystallography Open Database's entry 2106407, which PET-MAD relaxed first."], "structure_relaxed_by_PET_MAD": {"cell_angstrom": [[0.0, -5.809, 0.0], [17.975, -2.904, 0.0], [0.0, 0.0, 31.68]], "elements": ["Ta", "Ta", "Ta", "Ta", "Ta", "Ta", "Ta", "Ta", "Ta", "Ta", "Ta", "Ta", "N", "N", "N", "N", "N", "N", "N", "N", "N", "N", "N", "N", "Ta", "Ta", "Ta", "Ta", "Ta", "Ta", "Ta", "Ta", "Ta", "Ta", "Ta", "Ta", "N", "N", "N", "N", "N", "N", "N", "N", "N", "N", "N", "N", "Ta", "Ta", "Ta", "Ta", "Ta", "Ta", "Ta", "Ta", "Ta", "Ta", "Ta", "Ta", "N", "N", "N", "N", "N", "N", "N", "N", "N", "N", "N", "N", "Ta", "Ta", "Ta", "Ta", "Ta", "Ta", "Ta", "Ta", "Ta", "Ta", "Ta", "Ta", "N", "N", "N", "N", "N", "N", "N", "N", "N", "N", "N", "N", "Tl", "Tl", "Tl", "Tl", "Tl", "Tl", "Tl", "Tl", "Tl", "Tl", "Tl", "Tl", "Tl", "Tl", "Tl", "Tl", "Tl", "Tl", "Tl", "Tl", "Tl", "Tl", "Tl", "Tl", "Tl", "Tl", "Tl", "Tl", "Tl", "Tl", "Tl", "Tl", "Tl", "Tl", "Tl", "Tl", "Tl", "Tl", "Tl", "Tl", "Tl", "Tl", "Tl", "Tl"], "positions_angstrom": [[6.163, -4.356, 6.363], [6.163, -1.452, 6.363], [15.151, -4.356, 6.363], [15.151, -7.261, 6.363], [8.986, -5.808, 6.491], [8.986, -2.904, 6.491], [17.973, -5.808, 6.491], [17.973, -2.904, 6.491], [2.821, -4.357, 6.363], [2.821, -1.453, 6.363], [11.808, -4.357, 6.363], [11.808, -7.261, 6.363], [4.492, -5.809, 6.464], [4.492, -2.904, 6.464], [13.48, -5.809, 6.464], [13.48, -2.904, 6.464], [1.724, -5.809, 5.5], [1.724, -2.905, 5.5], [10.712, -5.809, 5.5], [10.712, -2.905, 5.5], [7.26, -5.808, 5.5], [7.26, -2.904, 5.5], [16.247, -5.808, 5.5], [16.247, -2.904, 5.5], [1.539, -4.357, 8.846], [1.539, -1.452, 8.846], [10.526, -4.357, 8.846], [10.526, -7.261, 8.846], [4.494, -5.809, 8.682], [4.494, -2.904, 8.682], [13.481, -5.809, 8.682], [13.481, -2.904, 8.682], [7.448, -4.357, 8.845], [7.448, -1.453, 8.845], [16.435, -4.357, 8.845], [16.435, -7.261, 8.845], [8.987, -5.809, 9.249], [8.987, -2.905, 9.249], [17.975, -5.809, 9.249], [17.975, -2.905, 9.249], [6.259, -5.808, 9.819], [6.259, -2.904, 9.819], [15.246, -5.808, 9.819], [15.246, -2.904, 9.819], [2.729, -5.808, 9.819], [2.729, -2.904, 9.819], [11.716, -5.808, 9.819], [11.716, -2.904, 9.819], [5.996, -4.355, 11.4], [5.996, -1.452, 11.399], [14.985, -4.356, 11.4], [14.984, -7.26, 11.4], [8.981, -5.808, 11.333], [8.981, -2.904, 11.334], [-0.007, -2.904, 11.335], [-0.007, 0.0, 11.332], [2.982, -4.354, 11.399], [2.982, -1.451, 11.399], [11.969, -4.355, 11.399], [11.969, -7.259, 11.4], [4.49, -5.809, 12.237], [4.491, -2.904, 12.234], [13.477, -5.808, 12.236], [13.479, -2.905, 12.236], [1.717, -5.807, 12.36], [1.719, -2.903, 12.362], [10.704, -5.807, 12.363], [10.707, -2.903, 12.363], [7.258, -5.809, 12.364], [7.259, -2.904, 12.365], [16.245, -5.81, 12.366], [16.248, -2.904, 12.365], [1.529, -4.357, 13.953], [1.528, -1.446, 13.952], [10.517, -4.354, 13.954], [10.515, -7.257, 13.955], [4.488, -4.356, 14.0], [4.487, -1.447, 14.001], [13.477, -4.353, 14.001], [13.477, -7.259, 14.002], [7.447, -4.356, 13.954], [7.446, -1.447, 13.957], [16.437, -4.351, 13.956], [16.436, -7.261, 13.958], [8.972, -5.806, 14.588], [8.99, -2.903, 14.58], [-0.01, -2.902, 14.571], [0.0, 0.002, 14.596], [5.963, -5.807, 14.67], [5.968, -2.904, 14.658], [14.952, -5.808, 14.66], [14.956, -2.904, 14.668], [3.01, -5.808, 14.669], [3.01, -2.903, 14.653], [11.994, -5.808, 14.662], [11.999, -2.903, 14.662], [16.051, -8.719, 17.253], [14.497, -11.622, 17.281], [12.777, -8.718, 17.279], [19.331, -8.726, 17.169], [17.753, -11.63, 17.154], [22.65, -8.717, 17.248], [20.995, -11.624, 17.262], [25.953, -14.526, 17.163], [24.238, -11.621, 17.272], [29.214, -14.531, 17.268], [27.486, -11.625, 17.165], [16.925, -10.18, 20.467], [15.287, -7.275, 20.501], [13.655, -10.173, 20.506], [20.185, -10.163, 20.483], [18.556, -7.27, 20.448], [23.455, -10.166, 20.502], [21.824, -13.071, 20.499], [26.723, -10.168, 20.446], [25.096, -13.08, 20.472], [29.988, -10.17, 20.502], [28.359, -13.069, 20.477], [16.823, -8.382, 23.422], [15.189, -11.286, 23.422], [13.555, -8.382, 23.422], [20.092, -8.382, 23.422], [18.458, -11.286, 23.422], [23.36, -8.382, 23.422], [21.726, -11.286, 23.422], [26.628, -14.191, 23.422], [24.994, -11.286, 23.422], [29.896, -14.191, 23.422], [28.262, -11.286, 23.422], [16.823, -10.318, 26.18], [15.189, -7.414, 26.18], [13.555, -10.318, 26.18], [20.092, -10.318, 26.18], [18.458, -7.414, 26.18], [23.36, -10.318, 26.18], [21.726, -13.222, 26.18], [26.628, -10.318, 26.18], [24.994, -13.222, 26.18], [29.896, -10.318, 26.18], [28.262, -13.222, 26.18]]}, "structure_relaxed_by_DFT": {"cell_angstrom": [[0.0, -5.809, 0.0], [17.975, -2.904, 0.0], [0.0, 0.0, 31.68]], "elements": ["Ta", "Ta", "Ta", "Ta", "Ta", "Ta", "Ta", "Ta", "Ta", "Ta", "Ta", "Ta", "N", "N", "N", "N", "N", "N", "N", "N", "N", "N", "N", "N", "Ta", "Ta", "Ta", "Ta", "Ta", "Ta", "Ta", "Ta", "Ta", "Ta", "Ta", "Ta", "N", "N", "N", "N", "N", "N", "N", "N", "N", "N", "N", "N", "Ta", "Ta", "Ta", "Ta", "Ta", "Ta", "Ta", "Ta", "Ta", "Ta", "Ta", "Ta", "N", "N", "N", "N", "N", "N", "N", "N", "N", "N", "N", "N", "Ta", "Ta", "Ta", "Ta", "Ta", "Ta", "Ta", "Ta", "Ta", "Ta", "Ta", "Ta", "N", "N", "N", "N", "N", "N", "N", "N", "N", "N", "N", "N", "Tl", "Tl", "Tl", "Tl", "Tl", "Tl", "Tl", "Tl", "Tl", "Tl", "Tl", "Tl", "Tl", "Tl", "Tl", "Tl", "Tl", "Tl", "Tl", "Tl", "Tl", "Tl", "Tl", "Tl", "Tl", "Tl", "Tl", "Tl", "Tl", "Tl", "Tl", "Tl", "Tl", "Tl", "Tl", "Tl", "Tl", "Tl", "Tl", "Tl", "Tl", "Tl", "Tl", "Tl"], "positions_angstrom": [[6.163, -4.356, 6.363], [6.163, -1.452, 6.363], [15.151, -4.356, 6.363], [15.151, -7.261, 6.363], [8.986, -5.808, 6.491], [8.986, -2.904, 6.491], [17.973, -5.808, 6.491], [17.973, -2.904, 6.491], [2.821, -4.357, 6.363], [2.821, -1.453, 6.363], [11.808, -4.357, 6.363], [11.808, -7.261, 6.363], [4.492, -5.809, 6.464], [4.492, -2.904, 6.464], [13.48, -5.809, 6.464], [13.48, -2.904, 6.464], [1.724, -5.809, 5.5], [1.724, -2.905, 5.5], [10.712, -5.809, 5.5], [10.712, -2.905, 5.5], [7.26, -5.808, 5.5], [7.26, -2.904, 5.5], [16.247, -5.808, 5.5], [16.247, -2.904, 5.5], [1.539, -4.357, 8.846], [1.539, -1.452, 8.846], [10.526, -4.357, 8.846], [10.526, -7.261, 8.846], [4.494, -5.809, 8.682], [4.494, -2.904, 8.682], [13.481, -5.809, 8.682], [13.481, -2.904, 8.682], [7.448, -4.357, 8.845], [7.448, -1.453, 8.845], [16.435, -4.357, 8.845], [16.435, -7.261, 8.845], [8.987, -5.809, 9.249], [8.987, -2.905, 9.249], [17.975, -5.809, 9.249], [17.975, -2.905, 9.249], [6.259, -5.808, 9.819], [6.259, -2.904, 9.819], [15.246, -5.808, 9.819], [15.246, -2.904, 9.819], [2.729, -5.808, 9.819], [2.729, -2.904, 9.819], [11.716, -5.808, 9.819], [11.716, -2.904, 9.819], [5.984, -4.356, 11.402], [5.984, -1.452, 11.403], [14.972, -4.356, 11.403], [14.972, -7.26, 11.403], [8.986, -5.808, 11.328], [8.987, -2.904, 11.329], [-0.0, -2.904, 11.328], [0.0, -0.0, 11.327], [3.004, -4.356, 11.402], [3.003, -1.452, 11.402], [11.991, -4.356, 11.403], [11.991, -7.26, 11.403], [4.493, -5.808, 12.221], [4.494, -2.904, 12.226], [13.48, -5.808, 12.226], [13.482, -2.903, 12.224], [1.738, -5.808, 12.342], [1.736, -2.904, 12.35], [10.724, -5.808, 12.346], [10.725, -2.904, 12.348], [7.249, -5.808, 12.345], [7.251, -2.903, 12.351], [16.238, -5.808, 12.35], [16.238, -2.903, 12.344], [1.532, -4.362, 13.927], [1.532, -1.446, 13.926], [10.518, -4.357, 13.927], [10.518, -7.258, 13.928], [4.492, -4.361, 13.976], [4.493, -1.446, 13.976], [13.482, -4.354, 13.976], [13.482, -7.261, 13.978], [7.454, -4.36, 13.928], [7.454, -1.448, 13.928], [16.445, -4.351, 13.926], [16.444, -7.264, 13.928], [8.977, -5.807, 14.51], [8.995, -2.903, 14.519], [-0.004, -2.903, 14.519], [0.006, 0.001, 14.501], [5.98, -5.807, 14.627], [5.991, -2.902, 14.64], [14.965, -5.806, 14.637], [14.987, -2.902, 14.634], [2.998, -5.807, 14.625], [3.001, -2.903, 14.639], [11.975, -5.806, 14.636], [12.0, -2.903, 14.635], [16.057, -8.701, 17.211], [14.547, -11.608, 17.195], [12.768, -8.705, 17.214], [19.361, -8.713, 17.237], [17.78, -11.615, 17.103], [22.691, -8.703, 17.289], [21.009, -11.615, 17.178], [26.001, -14.507, 17.199], [24.258, -11.603, 17.172], [29.265, -14.516, 17.188], [27.484, -11.606, 17.119], [16.887, -10.222, 20.305], [15.239, -7.314, 20.33], [13.611, -10.219, 20.341], [20.157, -10.215, 20.327], [18.502, -7.307, 20.302], [23.424, -10.227, 20.343], [21.769, -13.121, 20.352], [26.687, -10.224, 20.302], [25.04, -13.13, 20.317], [29.951, -10.212, 20.338], [28.31, -13.119, 20.308], [16.834, -8.368, 23.172], [15.2, -11.272, 23.172], [13.566, -8.368, 23.172], [20.102, -8.368, 23.172], [18.468, -11.272, 23.172], [23.371, -8.368, 23.172], [21.736, -11.272, 23.172], [26.639, -14.176, 23.172], [25.005, -11.272, 23.172], [29.907, -14.176, 23.172], [28.273, -11.272, 23.172], [16.834, -10.304, 25.93], [15.2, -7.399, 25.93], [13.566, -10.304, 25.93], [20.102, -10.304, 25.93], [18.468, -7.399, 25.93], [23.371, -10.304, 25.93], [21.736, -13.208, 25.93], [26.639, -10.304, 25.93], [25.005, -13.208, 25.93], [29.907, -10.304, 25.93], [28.273, -13.208, 25.93]]}, "work_of_adhesion_is_capped": "The calculated work to part is larger than the metal's own work of cohesion, so the work of adhesion is the latter. The work to part is the interface's, and a margin of under about 0.1 J/m² doesn't settle which would break first.", "run_times": ["search of a film's placings with PET-MAD (140 atoms): 113 s on 16 vCPUs (Intel Xeon).", "r²SCAN+rVV10 relaxation of a slab, 5 runs (44 to 140 atoms): 77 to 411 s each on 16 vCPUs (AMD EPYC)."]}